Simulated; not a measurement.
{"formula": "Sr2NiAgSn4", "space_group": "Amm2", "property": "orbital make-up of the electronic states", "method": {"name": "r²SCAN, with Löwdin's projections of the states", "program": "our DFT code", "known_error": "In our tests on 61 crystals, our DFT code and VASP agreed within 0.05 eV on a centre and 1 point on a share nine times in ten, but another choice of orbitals often changes a share by 10 to 60% of itself, and typically moves a centre by 0.1 eV, or by 0.3 for an early metal's d and 0.7 for a metal's p."}, "notes": ["Our DFT code projects the states on free atoms' orbitals, made orthogonal by Löwdin's method, and our own script averages over energy, so counts and shares are approximate.", "A shell's centre is the mean energy of the middle 80% of its filled states, over all its element's atoms, and its marks are the means around their 10% and 90% points. Its count includes its share of the bonds, so a formally empty shell has one too.", "Energies are from the Fermi level, and states are counted down to −12 eV, or −17 for Sn 5s and Sn 5p. A shell may have gaps between its marks, so its centre is a mean and needn't be a level. Weight in a distant band can pull a mark far out, and the centre too.", "Densities of states are of both spins, and are converged to about 5%, except beside narrow peaks and in dips. Those at the Fermi level are averaged over about 0.1 eV, so beside a steep edge they take in its tail.", "The rest of the states lies in shells that aren't named, such as most elements' outer s, or in no orbital, as between the atoms. Most metals' empty p shells aren't projected on, so their neighbours' counts and shares take in part of that weight.", "The empty d shell of Sr is projected on for the shares, and not for the counts.", "The d shell of Sr is wide enough to take in part of the neighbours' states, so its weight at the Fermi level can be too high.", "These states are calculated without spin–orbit coupling, which would split Sn 5p."], "values": {"filled_shells": {"Ni 3d": {"electrons_per_atom": 9.0, "centre_eV": -1.67, "lower_mark_eV": -2.7, "upper_mark_eV": -0.7}, "Ag 4d": {"electrons_per_atom": 9.8, "centre_eV": -5.28, "lower_mark_eV": -6.0, "upper_mark_eV": -4.5}, "Sn 5s": {"electrons_per_atom": 1.5, "centre_eV": -7.42, "lower_mark_eV": -9.5, "upper_mark_eV": -2.9}, "Sn 5p": {"electrons_per_atom": 3.2, "centre_eV": -2.55, "lower_mark_eV": -6.4, "upper_mark_eV": -0.5}}, "states_at_the_fermi_level_per_eV_per_atom": 0.4, "mean_states_per_eV_per_atom_in_ranges_from_the_fermi_level": {"−1.5 to 0 eV": 0.71, "−0.3 to 0 eV": 0.48, "0 to 0.3 eV": 0.34, "0 to 1.5 eV": 0.3}, "shares_at_the_fermi_level_percent": {"Sn 5p": 48, "Sr 4d": 20, "Ni 3d": 16, "Sn 5s": 7, "Ag 4d": 3, "the rest": 6}, "states_at_the_fermi_level_per_eV_per_atom_of_its_element": {"Sr 4d": 0.33, "Ni 3d": 0.51, "Ag 4d": 0.084, "Sn 5s": 0.052, "Sn 5p": 0.39}}, "structure": {"cell": {"a": 4.556, "b": 4.637, "c": 19.748}, "sites": [["Sr", "2a", 0, 0, 0], ["Sr", "2b", 0.5, 0, 0.2174], ["Ni", "2a", 0, 0, 0.7889], ["Ag", "2b", 0.5, 0, 0.4389], ["Sn", "2a", 0, 0, 0.3525], ["Sn", "2a", 0, 0, 0.6609], ["Sn", "2b", 0.5, 0, 0.5754], ["Sn", "2b", 0.5, 0, 0.8518]], "relaxed_in": "r²SCAN", "starting_structure": "a calculated one from the Open Quantum Materials Database"}, "ground_state": {"method": "r²SCAN", "program": "our DFT code", "energy_above_hull_meV_per_atom": 11, "magnetic_order": "none"}, "notes_on_the_results": {"notes": ["Within 1.5 eV of the Fermi level the density of states, per eV and atom and averaged over about 0.1 eV, is highest (1.12) at −1.30 eV. It stays above half of that from −2.83 to −0.38 eV, which reaches beyond those 1.5 eV. Within 1.5 eV of the Fermi level it is lowest (0.22) at +1.05 eV."]}, "run_times": {"this_property": ["Our DFT code, r²SCAN single point with density of states, 2 runs (8 atoms, 8×8×8 k-mesh, 15×15×15 k-mesh for the density of states): 78 to 89 s each on 16 vCPUs (AMD EPYC).", "Of these, the runs added for the analysis of the shells (methods run: r²SCAN) used 24 vCPU-minutes.", "Of these, the runs added for the analysis of the Fermi level (methods run: r²SCAN) used 21 vCPU-minutes.", "A calculation may also rest on runs that weren't added for it."]}}